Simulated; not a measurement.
{"formula": "ScRuCuGa", "space_group": "F-43m", "property": "Bader charges", "method": {"name": "r²SCAN, with Bader's analysis of the density", "program": "our DFT code", "known_error": "In our tests on over 100 crystals, our DFT code's and VASP's mean charges of an element differed by 0.01 e in the median, and by about 0.3 e at most, in perchlorates, where our DFT code's match a calculation with all the electrons."}, "notes": ["A Bader charge is not an oxidation state: in a salt it's usually smaller, and in an alloy it also counts how the atoms share the space.", "Our own script averages the atoms' charges, and gives any maximum of the density on a bond between two like atoms of a non-metal or metalloid to those atoms.", "Electrons between the atoms, as in an electride, count as an atom's unless the density has a maximum there."], "values": {"mean_charges_e": {"Sc": 1.5, "Ru": -1.18, "Cu": -0.39, "Ga": 0.07}, "mean_basin_volumes_Å3": {"Sc": 9.8, "Ru": 20.3, "Cu": 14.3, "Ga": 14.3}}, "structure": {"cell": {"a": 6.172}, "sites": [["Sc", "4a", 0, 0, 0], ["Ru", "4c", 0.25, 0.25, 0.25], ["Cu", "4d", 0.75, 0.75, 0.75], ["Ga", "4b", 0.5, 0.5, 0.5]], "relaxed_in": "r²SCAN", "starting_structure": "a calculated one from the Open Quantum Materials Database"}, "ground_state": {"method": "r²SCAN", "program": "our DFT code", "energy_above_hull_meV_per_atom": 109, "magnetic_order": "none"}, "run_times": {"this_property": ["Our DFT code, r²SCAN single point with Bader charges (4 atoms, 15×15×15 k-mesh): 23 s on 4 vCPUs (Intel Xeon)."]}}